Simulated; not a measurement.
{"formula": "Sr2Nb2O7", "space_group": "Cmc2_1", "property": "the electronic and static permittivities, Born charges and optical vibrations at Γ", "method": {"name": "the dielectric response, starting from the crystal as relaxed in r²SCAN0", "program": "our DFT code", "run_in": "r²SCAN0", "as_run": ["Our DFT code calculated the response to a field and the vibrations at Γ by perturbation theory in r²SCAN0, for the relaxed crystal. The force constants come from a coarser k-mesh than usual, and are corrected by the change that r²SCAN shows between the two."], "by_quantity": ["birefringence: r²SCAN0, of the electrons alone, at long wavelengths; in size", "refractive index: r²SCAN0, of the electrons alone, at long wavelengths"], "in_general": "Perturbation theory gives the electronic permittivity and, except in most magnets, the Born charges. Where it can't take the ground state's functional, another stands in. Harmonic vibrations give the ions' part. Against measurements, r²SCAN's electronic permittivity was typically 5% off (HSE06's 2%), at worst 31% high or 66% low, and the top frequency 3%. Across 120 crystals, r²SCAN's static permittivity was typically 4% off below 20, and 21% above. Our DFT code gives the electrons' response and force constants. A repeat uses VASP. Our own scripts take slopes where runs give only forces or Berry phases, impose symmetry and sum rules, find the modes, and apply Gonze and Lee's formulas."}, "notes": ["Our DFT code calculated the response to a field and the vibrations at Γ by perturbation theory in r²SCAN0, for the relaxed crystal. The force constants come from a coarser k-mesh than usual, and are corrected by the change that r²SCAN shows between the two."], "values": {"electronic_permittivity": 3.89, "static_permittivity": 44.0, "refractive_index": 1.973, "birefringence": 0.088, "lowest_optical_vibration_at_Γ_in_cm⁻¹": 54, "highest_vibration_at_Γ_without_the_longitudinal_shift_in_cm⁻¹": 900, "highest_vibration_at_Γ_with_the_longitudinal_shift_in_cm⁻¹": 906}, "structure": {"cell": {"a": 3.937, "b": 26.804, "c": 5.698}, "sites": [["Sr", "4a", 0, 0.0514, 0], ["Sr", "4a", 0, 0.2086, 0.4384], ["Nb", "4a", 0, 0.3387, 0.4695], ["Nb", "4a", 0, 0.4423, 0.9985], ["O", "4a", 0, 0.0484, 0.5242], ["O", "4a", 0, 0.1505, 0.0021], ["O", "4a", 0, 0.2867, 0.6828], ["O", "4a", 0, 0.3001, 0.2102], ["O", "4a", 0, 0.391, 0.7903], ["O", "4a", 0, 0.407, 0.2986], ["O", "4a", 0, 0.4931, 0.7531]], "relaxed_in": "r²SCAN0", "starting_structure": "a measured one from the Crystallography Open Database"}, "notes_on_the_results": {"notes": ["Electronic permittivity ε∞, with the ions held: 4.04 along a, 3.69 along b and 3.95 along c, with a mean of 3.89. Well below the gap and above the vibrations, the mean gives a refractive index of 1.973, and the birefringence is 0.088.", "Born charges in e, as means over directions, with their range over an element's sites: Sr +2.43 to +2.70, Nb +6.55 to +6.76, O −2.90 to −2.23.", "Static permittivity, with the ions free and the cell held: 66.8 along a, 28.1 along b and 37.1 along c, with a mean of 44.0. Of the 40.1 that the ions add to the mean, 11.6 comes from the vibration at 174 cm⁻¹ (kinetic energy 71% O and 21% Nb), 6.43 from that at 107 cm⁻¹ (51% Sr and 41% Nb) and 3.42 from that at 54 cm⁻¹ (56% Sr, 30% O and 14% Nb). The polar vibrations' mean frequency, weighted by what each adds and taken over inverse squares, is 99 cm⁻¹.", "Optical vibrations at Γ, without the longitudinal shift, run from 54 to 900 cm⁻¹, and number 63. The lowest one's kinetic energy is 56% Sr, 30% O and 14% Nb, and the highest one's 93% O. With the field that a long polar wave brings, the highest frequency in any direction is 906 cm⁻¹, and that vibration's kinetic energy is 86% O and 14% Nb."]}, "run_times": {"this_calculation": ["Our DFT code, r²SCAN0 DFPT Γ-point phonons with their ground state (22 atoms, 15 k-points): 61 min on 16 vCPUs (AMD EPYC).", "Our DFT code, r²SCAN DFPT Γ-point phonons with their ground state, 2 runs (22 atoms): 27 s (15 k-points) and 70 s (40 k-points) on 16 vCPUs.", "Our DFT code, r²SCAN0 single point (22 atoms, 15 k-points): 15 s on 16 vCPUs (AMD EPYC).", "Our DFT code, r²SCAN0 DFPT permittivity and Born charges with their ground state (22 atoms, 15 k-points): 4.7 min on 16 vCPUs (AMD EPYC).", "Together these used 18 vCPU-hours."]}}